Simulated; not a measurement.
{"series": "The ions of MCp2Br, in the gas", "what_changes": "the central atom, M", "about": "These values are gathered from the members' own records, and the series may have further members that aren't given here. A pair of members is compared in the methods that have both. The methods disagree on it if two put it in opposite orders, each by more than any stated margin, and it's otherwise too close to tell if one is within that margin. Signs are counted likewise. A percentage is null where the mean size is within the margin. Agreement between methods doesn't show that they're right.", "quantities": [{"quantity": "the vertical ionisation energy, in eV", "methods_and_checks": ["Single points in PySCF, in a triple-zeta basis with diffuse functions (quadruple zeta for CCSD(T)), on ωB97X-D3(BJ) structures, with a shared spin–orbit shift and, unless the value is vertical, zero-point energy. A member may never have been made. The check that follows covers only the members that are marked as within it. On 24 measured vertical ionisation energies of transition metals' compounds (d⁰ and d¹⁰ halides and oxides, metallocenes and two carbonyls), ωB97M-V is off by a mean of 0.22 eV (2.3%), which passes the limit of 5% that was set beforehand, as do its trends."], "members": [{"member": "ScCp2Br", "ωB97M-V": 8.3, "PBE0-D3(BJ)": 7.94, "r²SCAN-D4": 7.79, "B2GP-PLYP-D3(BJ)": 8.09}, {"member": "YCp2Br", "ωB97M-V": 8.5, "PBE0-D3(BJ)": 8.08, "r²SCAN-D4": 7.89, "B2GP-PLYP-D3(BJ)": 8.26}, {"member": "LaCp2Br", "ωB97M-V": 8.6, "PBE0-D3(BJ)": 8.17, "r²SCAN-D4": 7.96, "B2GP-PLYP-D3(BJ)": 8.54}, {"member": "HfCp2Br", "ωB97M-V": 5.93, "PBE0-D3(BJ)": 5.95, "r²SCAN-D4": 6.04, "B2GP-PLYP-D3(BJ)": 5.88}, {"member": "MoCp2Br", "note": "In ωB97M-V, MoCp2Br⁺ at the neutral's structure is a mixture of spins (⟨S²⟩ is 0.32, against 0.00 for a pure singlet), and no energy is corrected for that.", "ωB97M-V": 6.41, "PBE0-D3(BJ)": 6.3, "r²SCAN-D4": 6.23, "B2GP-PLYP-D3(BJ)": 6.32}], "agreement": {"margin": 0.05, "all methods": {"on_each_member's_sign": {"agree": 5, "disagree": 0}, "on_each_pair's_order": {"agree": 10, "disagree": 0}}, "PBE0-D3(BJ) against ωB97M-V": {"on_each_member's_sign": {"agree": 5, "disagree": 0}, "on_each_pair's_order": {"agree": 10, "disagree": 0}, "mean_difference": -0.26, "mean_absolute_difference_as_percent_of_the_mean_size": 3.6, "mean_absolute_difference_in_changes_between_members_as_percent_of_their_mean_size": 16.3}, "r²SCAN-D4 against ωB97M-V": {"on_each_member's_sign": {"agree": 5, "disagree": 0}, "on_each_pair's_order": {"agree": 10, "disagree": 0}, "mean_difference": -0.366, "mean_absolute_difference_as_percent_of_the_mean_size": 5.4, "mean_absolute_difference_in_changes_between_members_as_percent_of_their_mean_size": 26.0}, "B2GP-PLYP-D3(BJ) against ωB97M-V": {"on_each_member's_sign": {"agree": 5, "disagree": 0}, "on_each_pair's_order": {"agree": 10, "disagree": 0}, "mean_difference": -0.13, "mean_absolute_difference_as_percent_of_the_mean_size": 1.7, "mean_absolute_difference_in_changes_between_members_as_percent_of_their_mean_size": 7.1}}}, {"quantity": "the adiabatic ionisation energy, in eV", "methods_and_checks": ["Single points in PySCF, in a triple-zeta basis with diffuse functions (quadruple zeta for CCSD(T)), on ωB97X-D3(BJ) structures, with a shared spin–orbit shift and, unless the value is vertical, zero-point energy. A member may never have been made. Each ion has the lowest form that any start reached. Other isomers weren't searched for, and may lie lower. The check that follows covers only the members that are marked as within it. On 23 measured adiabatic ionisation energies of transition metals' compounds (small oxides, carbonyls, Cp compounds and three monofluorides), ωB97M-V is off by a mean of 0.22 eV (2.9%), which passes the limit of 5% that was set beforehand, as do its trends."], "members": [{"member": "ScCp2Br", "ωB97M-V": 8.09, "PBE0-D3(BJ)": 7.84, "r²SCAN-D4": 7.72, "B2GP-PLYP-D3(BJ)": 8.03}, {"member": "YCp2Br", "ωB97M-V": 8.18, "PBE0-D3(BJ)": 7.96, "r²SCAN-D4": 7.82, "B2GP-PLYP-D3(BJ)": 8.16}, {"member": "LaCp2Br", "ωB97M-V": 8.08, "PBE0-D3(BJ)": 7.91, "r²SCAN-D4": 7.79, "B2GP-PLYP-D3(BJ)": 8.09}, {"member": "HfCp2Br", "ωB97M-V": 5.9, "PBE0-D3(BJ)": 5.91, "r²SCAN-D4": 6.0, "B2GP-PLYP-D3(BJ)": 5.86}, {"member": "MoCp2Br", "note": "The methods disagree on the spin of MoCp2Br⁺: the triplet is lower in PBE0-D3(BJ) and r²SCAN-D4, by up to 0.04 eV. The relaxed MoCp2Br⁺ is taken as the singlet in every method.", "ωB97M-V": 6.32, "PBE0-D3(BJ)": 6.27, "r²SCAN-D4": 6.24, "B2GP-PLYP-D3(BJ)": 6.08}], "agreement": {"margin": 0.05, "all methods": {"on_each_member's_sign": {"agree": 5, "disagree": 0}, "on_each_pair's_order": {"agree": 8, "disagree": 0, "too_close_to_tell": 2}}, "PBE0-D3(BJ) against ωB97M-V": {"on_each_member's_sign": {"agree": 5, "disagree": 0}, "on_each_pair's_order": {"agree": 8, "disagree": 0, "too_close_to_tell": 2}, "mean_difference": -0.136, "mean_absolute_difference_as_percent_of_the_mean_size": 1.9, "mean_absolute_difference_in_changes_between_members_as_percent_of_their_mean_size": 10.9}, "r²SCAN-D4 against ωB97M-V": {"on_each_member's_sign": {"agree": 5, "disagree": 0}, "on_each_pair's_order": {"agree": 8, "disagree": 0, "too_close_to_tell": 2}, "mean_difference": -0.2, "mean_absolute_difference_as_percent_of_the_mean_size": 3.3, "mean_absolute_difference_in_changes_between_members_as_percent_of_their_mean_size": 19.3}, "B2GP-PLYP-D3(BJ) against ωB97M-V": {"on_each_member's_sign": {"agree": 5, "disagree": 0}, "on_each_pair's_order": {"agree": 9, "disagree": 0, "too_close_to_tell": 1}, "mean_difference": -0.07, "mean_absolute_difference_as_percent_of_the_mean_size": 1.0, "mean_absolute_difference_in_changes_between_members_as_percent_of_their_mean_size": 8.5}}}, {"quantity": "the adiabatic electron affinity, in eV", "methods_and_checks": ["Single points in PySCF, in a triple-zeta basis with diffuse functions (quadruple zeta for CCSD(T)), on ωB97X-D3(BJ) structures, with a shared spin–orbit shift and, unless the value is vertical, zero-point energy. A member may never have been made. Each ion has the lowest form that any start reached. Other isomers weren't searched for, and may lie lower. The check that follows covers only the members that are marked as within it. On 36 measured adiabatic electron affinities of transition metals' compounds (mostly oxides and carbonyls, with only two halides), ωB97M-V is off by a mean of 0.20 eV (9.8%), which passes the limit of 12% that was set beforehand, as do its trends."], "members": [{"member": "ScCp2Br", "ωB97M-V": 0.81, "PBE0-D3(BJ)": 0.77, "r²SCAN-D4": 0.85, "B2GP-PLYP-D3(BJ)": 0.63}, {"member": "YCp2Br", "ωB97M-V": 0.49, "PBE0-D3(BJ)": 0.6, "r²SCAN-D4": 0.71, "B2GP-PLYP-D3(BJ)": 0.55}, {"member": "LaCp2Br", "ωB97M-V": 0.62, "PBE0-D3(BJ)": 0.74, "r²SCAN-D4": 0.83, "B2GP-PLYP-D3(BJ)": 0.72}, {"member": "HfCp2Br", "ωB97M-V": 0.46, "PBE0-D3(BJ)": 0.47, "r²SCAN-D4": 0.51, "B2GP-PLYP-D3(BJ)": 0.55}, {"member": "MoCp2Br", "ωB97M-V": 1.12, "PBE0-D3(BJ)": 1.11, "r²SCAN-D4": 1.12, "B2GP-PLYP-D3(BJ)": 1.27}], "agreement": {"margin": 0.05, "all methods": {"on_each_member's_sign": {"agree": 5, "disagree": 0}, "on_each_pair's_order": {"agree": 8, "disagree": 1, "too_close_to_tell": 1}}, "PBE0-D3(BJ) against ωB97M-V": {"on_each_member's_sign": {"agree": 5, "disagree": 0}, "on_each_pair's_order": {"agree": 8, "disagree": 0, "too_close_to_tell": 2}, "mean_difference": 0.038, "mean_absolute_difference_as_percent_of_the_mean_size": 8.3, "mean_absolute_difference_in_changes_between_members_as_percent_of_their_mean_size": 26.8}, "r²SCAN-D4 against ωB97M-V": {"on_each_member's_sign": {"agree": 5, "disagree": 0}, "on_each_pair's_order": {"agree": 8, "disagree": 0, "too_close_to_tell": 2}, "mean_difference": 0.104, "mean_absolute_difference_as_percent_of_the_mean_size": 14.9, "mean_absolute_difference_in_changes_between_members_as_percent_of_their_mean_size": 37.2}, "B2GP-PLYP-D3(BJ) against ωB97M-V": {"on_each_member's_sign": {"agree": 5, "disagree": 0}, "on_each_pair's_order": {"agree": 8, "disagree": 1, "too_close_to_tell": 1}, "mean_difference": 0.044, "mean_absolute_difference_as_percent_of_the_mean_size": 16.6, "mean_absolute_difference_in_changes_between_members_as_percent_of_their_mean_size": 42.7}}}, {"quantity": "the peak of the total cross section for ionisation by electrons, in Å²", "methods_and_checks": ["The binary-encounter-Bethe (BEB) model, on PySCF's Hartree–Fock orbitals with its threshold moved to DFT's ionisation energy, or on G₀W₀'s levels from ωB97X-D3(BJ). Both have core potentials beyond Ne. On 1 measured peak cross section of a transition metal's compound, BEB on Hartree–Fock's levels is off by 0.30 Å² (2.0%), but that is too few to judge."], "members": [{"member": "ScCp2Br", "BEB on Hartree–Fock's levels": 28.4, "BEB on G₀W₀'s levels": 32.2}, {"member": "YCp2Br", "BEB on Hartree–Fock's levels": 29.1, "BEB on G₀W₀'s levels": 33.1}, {"member": "LaCp2Br", "BEB on Hartree–Fock's levels": 30.2, "BEB on G₀W₀'s levels": 34.3}, {"member": "HfCp2Br", "BEB on Hartree–Fock's levels": 30.0, "BEB on G₀W₀'s levels": 34.0}, {"member": "MoCp2Br", "BEB on Hartree–Fock's levels": 30.7, "BEB on G₀W₀'s levels": 36.0}], "agreement": {"BEB on G₀W₀'s levels against BEB on Hartree–Fock's levels": {"on_each_member's_sign": {"agree": 5, "disagree": 0}, "on_each_pair's_order": {"agree": 10, "disagree": 0}, "mean_difference": 4.24, "mean_absolute_difference_as_percent_of_the_mean_size": 14.3, "mean_absolute_difference_in_changes_between_members_as_percent_of_their_mean_size": 54.4}}}, {"quantity": "the mean static electronic polarisability, in Å³", "methods_and_checks": ["ωB97M-V without its VV10 term, in PySCF, with all electrons in x2c-TZVPPall and diffuse functions. The polarisability is the electronic part alone, from the dipole in small static fields. The check that follows covers only the members that are marked as within it. On 16 measured polarisabilities (of hydrides, halides, three metallocenes and OsO4), ωB97M-V is off by a mean of 0.31 Å³ (3.6%), which passes the limit of 6% that was set beforehand, as do its trends."], "members": [{"member": "ScCp2Br", "ωB97M-V": 23.0}, {"member": "YCp2Br", "ωB97M-V": 23.7}, {"member": "LaCp2Br", "ωB97M-V": 25.2}, {"member": "HfCp2Br", "ωB97M-V": 23.8}, {"member": "MoCp2Br", "ωB97M-V": 23.6}]}]}